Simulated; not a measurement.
{"formula": "Cs3Ce2PuTe6", "space_group": "C2/m", "property": "refractive index and optical absorption", "method": {"name": "r²SCAN+rVV10 by independent particles, moved to HSE06's gap, without excitons, local fields, phonons or spin–orbit coupling", "program": "dft", "known_error": "We have no test on magnets, and in our tests on 54 other crystals with direct gaps over 1.2 eV, it missed the refractive index measured below the gap by 3% on average."}, "notes": ["Spin–orbit coupling, which is left out, splits a partly filled f shell, and may change the gap and this spectrum markedly.", "The onsets share the error of HSE06's gap. We have no test on such magnets, and in our tests on four magnetic dioxides of actinides HSE06 missed the measured gap by 0.3 eV on average.", "Coordinates of k are in the reciprocal axes of the conventional cell.", "The remaining notes are on the crystal's structure and ground state.", "r²SCAN leaves the 4f electron of trivalent Ce at the Fermi level, which can make an insulator a metal. A partly filled 4f shell has several states in r²SCAN, and a calculation can end in one that is up to 0.1 eV per atom above the lowest.", "A partly filled 5f shell has several states in r²SCAN, and a calculation can end in one that is up to 0.1 eV per atom above the lowest, with another gap and another ranking of the magnetic orders.", "Beside the open 4f shell of trivalent Ce, Eu or Yb, the gap in r²SCAN+rVV10 usually opens at the 4f levels, and was 4 to 8 times too narrow in our tests on five oxides.", "r²SCAN+rVV10 can choose the wrong magnetic order, or give one to a crystal that really has none."], "caution": "Some of these results are doubtful; see the notes after them.", "structure": {"cell": {"a": 8.097, "b": 13.989, "c": 9.235, "beta": 107}, "sites": [["Cs", "2a", 0, 0, 0], ["Cs", "4g", 0, 0.3318, 0], ["Ce", "4h", 0, 0.1665, 0.5], ["Pu", "2d", 0, 0.5, 0.5], ["Te", "4i", 0.2355, 0, 0.6961], ["Te", "8j", 0.2299, 0.3354, 0.6952]], "relaxed_in": "r²SCAN+rVV10", "starting_structure": "a calculated one from the Alexandria database"}, "values": {"refractive_index_at_long_wavelengths": 2.24, "electronic_permittivity": 5.0, "refractive_index_at_589_nm": 2.37, "refractive_index_at_589_nm_by_polarisation": {"perpendicular to the ab plane": 2.25, "along b": 2.41, "at 3° from a": 2.43}, "birefringence_at_long_wavelengths": 0.118, "birefringence_at_589_nm": 0.182, "abbe_number": null, "onset_of_direct_absorption_at_1_per_μm_eV": 2.23, "onset_above_band_gap_eV": 0.33, "onset_of_direct_absorption_at_10_per_μm_eV": 3.5, "direct_absorption_at_589_nm_per_μm": 0, "efficiency_of_an_ideal_solar_cell_0.5_μm_thick_by_direct_absorption_percent": 5.4}, "ground_state": {"method": "r²SCAN+rVV10", "program": "dft", "energy_above_hull_meV_per_atom": 0, "magnetic_order": "ferromagnetic", "kind_of_order_is_decided_in_this_method": false}, "notes_on_the_results": {"notes": ["Every transition is moved up by 1.75 eV, which makes the least direct gap 2.23 eV, as in HSE06. The band gap in HSE06 is 1.90 eV, and without phonons nothing is absorbed between the two.", "The transition across r²SCAN+rVV10's least direct gap, at a point near k = (0.01, 0.61, −0.04), is forbidden or nearly so: its Kane energy 2|p|²/m is under 0.01 eV. The first transition at that point whose mean Kane energy is 1 eV or more lies 2.53 eV higher.", "Some polarisation reaches 1 per μm at 2.23 eV, but from 2.31 to 2.77 eV none does, and only at 3.30 eV do they all. The first polarisation lies at 3° from a and the last nearly perpendicular to the ab plane, 79° apart. In between, the strongest absorption falls back to 0.00 per μm, at 2.50 eV.", "Up to 9 eV, the mean ε₂, smoothed by 0.1 eV, has peaks of 6.5 at 5.0 eV and 8.0 at 7.1 eV.", "The mean index rises by 0.0989 from 656 to 486 nm, for an Abbe number of 13.8, which doesn't count, since the crystal absorbs at or near those wavelengths.", "Sunlight (AM1.5G) offers 16.9 mA/cm² above the band gap of 1.90 eV, of which a film 500 nm thick on a mirror, with no reflection at its front, absorbs 3.7 by direct transitions. With only the radiative loss of a perfect absorber with that gap, a film's efficiency would be 5.4%. With so indirect a gap a real film also absorbs with a phonon's help, as silicon does, and could be far more efficient. That is as uncertain as the absorption near the edge.", "The shift exceeds the gap that it corrects, so the strength of the absorption near the edge is uncertain. Where that absorption is strong, the index is uncertain too, even at long wavelengths. In a magnet one shift for all transitions is crude, and those within an ion's own shell, which colour many such crystals, are missing. With Pu, spin–orbit coupling could lower the edge by anything from almost nothing to about 1.2 eV, and no value from this spectrum is corrected for that. If p, d or f levels of Pu and Te form a band edge, spin–orbit coupling mixes them, which can brighten a weak or forbidden transition, though not one that parity forbids, and can shrink the spread between polarisations. r²SCAN+rVV10 misplaces the f levels of Ce and Pu, so the transitions from or to them are unreliable.", "A weaker band lies below the main absorption, and the onset at 1 per μm may be either's.", "The remaining notes are on the crystal's structure and ground state.", "The ground state's moments on plutonium are the spins alone, without the orbital moments that spin–orbit coupling brings. The real moments on plutonium, and their order, may be quite different, or they may vanish.", "The magnetic order is undecided, since the lowest states are too close to rank with confidence.", "Relaxing the crystal in its magnetic order failed or led to another order, so its structure is not its own minimum."]}, "run_times": {"this_property": ["HSE06 single point with band energies, with its SCF unconverged, 2 runs (12 atoms, 18 k-points, bands at 9 k-points, spin-polarised): 2.3 to 4.6 min each on 32 vCPUs (Intel Xeon).", "PBEsol+U single point, 2 runs (12 atoms, 8 k-points, spin-polarised): 35 s to 9.9 min each on 4 vCPUs (Intel Xeon).", "PBEsol+U search for the lowest filling of the orbitals (12 atoms, 8 k-points, spin-polarised, light settings): 5.0 min on 4 vCPUs (Intel Xeon).", "HSE06 single point with band energies (12 atoms, 18 k-points, bands at 9 k-points, spin-polarised): 16 min on 32 vCPUs (Intel Xeon).", "r²SCAN+rVV10 single point with independent-particle optics, with its SCF unconverged (12 atoms, 100 k-points, 119 empty bands, spin-polarised): 13 min on 16 vCPUs (Intel Xeon).", "r²SCAN+rVV10 single point with independent-particle optics, 2 runs (12 atoms, 100 k-points, spin-polarised): 16 min (1 k-point for the optics, 54 empty bands) and 30 min (119 empty bands, k·p interpolation between the k-points) on 32 vCPUs (Intel Xeon).", "Together these used 41 vCPU-hours."]}}